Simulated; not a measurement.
{"formula": "UHBr6", "space_group": "P-1", "property": "magnetic ordering temperature, exchange couplings and magnons", "method": {"name": "r²SCAN+rVV10 fit to collinear orders' energies, with a classical Monte Carlo", "program": "The DFT code and UppASD 6.0.2", "known_error": "Our tests had too few crystals with such spins to give its error."}, "notes": ["The couplings are from the energies of collinear orders, with the relaxed crystal held. 18 runs were made, in cells of up to 32 atoms. The k-meshes have 12 to 24 points.", "The Curie–Weiss temperature is much rougher than an ordering temperature, and can have the wrong sign where couplings compete.", "With the same couplings, quantum spins S would have mean-field and Curie–Weiss temperatures (S + 1)/S times as large as these classical ones.", "The remaining notes are on the crystal's structure and ground state.", "A partly filled 5f shell has several states in r²SCAN, and a calculation can end in one that is up to 0.1 eV per atom above the lowest, with another gap and another ranking of the magnetic orders.", "The ground state's moments on uranium are the spins alone, without the orbital moments that spin–orbit coupling brings. The real moments on uranium, and their order, may be quite different, or they may vanish.", "r²SCAN puts the filled 5f levels of uranium too high and the empty ones too low, so the real gap may be much wider than r²SCAN's, as it was by 1.5 to 2 eV in our tests of three dioxides.", "With spin–orbit coupling a gap in r²SCAN+rVV10 is usually too narrow, so it needn't be nearer the real one than the gap without.", "r²SCAN+rVV10 can choose the wrong magnetic order, or give one to a crystal that really has none."], "caution": "Some of these results are doubtful; see the notes after them.", "structure": {"cell": {"a": 6.845, "b": 7.243, "c": 6.737, "alpha": 64.06, "beta": 59.81, "gamma": 61.58}, "sites": [["U", "1a", 0, 0, 0], ["H", "1c", 0, 0.5, 0], ["Br", "2i", 0.0911, 0.7542, 0.3901], ["Br", "2i", 0.2319, 0.2743, 0.9221], ["Br", "2i", 0.4094, 0.7567, 0.751]], "relaxed_in": "r²SCAN+rVV10", "starting_structure": "a calculated one from the Alexandria database"}, "values": {"neel_temperature_K": null}, "ground_state": {"method": "r²SCAN+rVV10", "program": "dft", "energy_above_hull_meV_per_atom": 8, "magnetic_order": "antiferromagnetic"}, "notes_on_the_results": {"notes": ["Because of the f moments of U, none of the figures below is given as a value.", "They are fitted to E = −Σ J e·e over pairs of unit vectors, so a positive J favours parallel spins. There are 6 couplings, out to 7.4 Å, which take in those of longer bonds. The fit misses the energies by 0.01 meV per spin, where those energies span 0.66 meV per spin. The spins are U 1.0 μB, by the orders' net moments. Spin–orbit coupling is left out, and the functional describes the f moments of U badly, so what follows may be far from the truth.", "The chief couplings in meV, each with the first atom's number of such neighbours and how their spins lie: U–U +0.03 (2 at 6.74 Å, parallel), +0.02 (2 at 6.77 Å, parallel), −0.04 (2 at 6.85 Å, parallel), −0.20 (2 at 7.22 Å, opposed), −0.05 (2 at 7.24 Å, opposed), −0.07 (2 at 7.43 Å, opposed).", "All of one atom's couplings add up to: U +0.67 meV. In such a sum each counts as positive where it favours this order. In the model, parallel spins lie 0.65 meV per spin above this order, with the structure held.", "In the model this order is stable against every small turn, so no spiral, canting or other order lies lower.", "In a classical Monte Carlo (UppASD) it orders at 1.7 K, against 2.6 K in mean field. The Curie–Weiss temperature is −2.4 K for these classical spins.", "Magnons, by UppASD's linear spin-wave theory without anisotropy: their band is 1.7 meV wide, and long waves travel at 1.3 km/s in the fastest direction and 0.33 in the slowest.", "The remaining notes are on the crystal's structure and ground state.", "The crystal's relaxation moved far from the starting structure."]}, "run_times": {"this_property": ["r²SCAN+rVV10 single point, 18 runs (spin-polarised): from 7 s (16 atoms, 24 k-points) to 26 s (32 atoms, 12 k-points) on 16 vCPUs (Intel Xeon), summing to 3.9 min.", "UppASD, classical Heisenberg Monte Carlo temperature scan with the model's ground state and spin waves (2 spins and 12 couplings per cell, supercells of some thousands of spins): 29 s on 16 vCPUs (AMD EPYC).", "Together these used 70 vCPU-minutes."]}}